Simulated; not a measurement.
{"formula": "C8H18S2Te", "space_group": "C2/c", "property": "orbital make-up of the electronic states", "method": {"name": "r²SCAN+rVV10, with Löwdin's projections of the states", "program": "our DFT code", "known_error": "In our tests on 61 crystals, our DFT code and VASP agreed within 0.05 eV on a centre and 1 point on a share nine times in ten, but another choice of orbitals often changes a share by 10 to 60% of itself, and typically moves a centre by 0.1 eV, or by 0.3 for an early metal's d and 0.7 for a metal's p."}, "notes": ["Our DFT code projects the states on free atoms' orbitals, made orthogonal by Löwdin's method, and our own script averages over energy, so counts and shares are approximate.", "A shell's centre is the mean energy of the middle 80% of its filled states, over all its element's atoms, and its marks are the means around their 10% and 90% points. Its count includes its share of the bonds, so a formally empty shell has one too.", "Energies are from the valence-band top, and states are counted down to −12 eV, or −17 for C 2p, Te 5s, Te 5p and S 3p. A shell may have gaps between its marks, so its centre is a mean and needn't be a level. Weight in a distant band can pull a mark far out, and the centre too.", "The shares of the highest filled and the lowest empty state are means over any states that are degenerate with them. Those within 0.3 eV can differ, since a flatter band nearby can outweigh that state.", "The rest of the states lies in shells that aren't named, such as most elements' outer s, or in no orbital, as between the atoms.", "These states are calculated without spin–orbit coupling, which would split Te 5p.", "The remaining notes are on the crystal's structure and ground state.", "In a crystal of molecules, the gap in r²SCAN+rVV10 was typically 35 to 45% narrower than by G₀W₀ in our tests."], "structure": {"cell": {"a": 15.716, "b": 9.98, "c": 8.883, "beta": 123.76}, "sites": [["C", "8f", 0.1247, 0.1559, 0.4872], ["C", "8f", 0.1312, 0.2368, 0.6391], ["C", "8f", 0.1599, 0.1467, 0.7987], ["C", "8f", 0.2063, 0.3518, 0.6961], ["H", "8f", 0.0705, 0.073, 0.4444], ["H", "8f", 0.1023, 0.2184, 0.3696], ["H", "8f", 0.1092, 0.06, 0.7552], ["H", "8f", 0.1559, 0.2002, 0.9015], ["H", "8f", 0.2001, 0.1135, 0.5372], ["H", "8f", 0.1871, 0.4132, 0.5798], ["H", "8f", 0.2066, 0.4155, 0.7963], ["H", "8f", 0.2385, 0.1112, 0.8606], ["H", "8f", 0.2163, 0.1879, 0.2427], ["Te", "4e", 0, 0.55, 0.25], ["S", "8f", 0.0024, 0.2999, 0.9644]], "relaxed_in": "r²SCAN+rVV10", "starting_structure": "a measured one from the Crystallography Open Database"}, "values": {"filled_shells": {"C 2p": {"electrons_per_atom": 3.3, "centre_eV": -4.85, "lower_mark_eV": null, "upper_mark_eV": -2.7}, "H 1s": {"electrons_per_atom": 0.6, "centre_eV": -4.54, "lower_mark_eV": -7.1, "upper_mark_eV": -2.8}, "Te 5s": {"electrons_per_atom": 1.9, "centre_eV": -10.11, "lower_mark_eV": -13.4, "upper_mark_eV": -4.6}, "Te 5p": {"electrons_per_atom": 3.8, "centre_eV": -1.9, "lower_mark_eV": -7.1, "upper_mark_eV": -0.1}, "S 3p": {"electrons_per_atom": 4.3, "centre_eV": -2.16, "lower_mark_eV": -7.0, "upper_mark_eV": -0.4}}, "shares_within_0.3_eV_of_the_valence_band_top_percent": {"Te 5p": 61, "S 3p": 24, "C 2p": 10, "H 1s": 2, "the rest": 3}, "shares_within_0.3_eV_of_the_conduction_band_bottom_percent": {"Te 5p": 41, "S 3p": 36, "Te 5s": 6, "H 1s": 3, "C 2p": 2, "the rest": 11}, "shares_of_the_highest_filled_state_percent": {"S 3p": 52, "Te 5p": 36, "C 2p": 9, "H 1s": 1, "the rest": 3}, "shares_of_the_lowest_empty_state_percent": {"Te 5p": 40, "S 3p": 35, "Te 5s": 6, "H 1s": 4, "C 2p": 3, "the rest": 12}}, "ground_state": {"method": "r²SCAN+rVV10", "program": "our DFT code", "energy_above_hull_meV_per_atom": 34, "magnetic_order": "none"}, "notes_on_the_results": {"notes": ["Part of C 2p lies far down, among the s bands, which pull its lower mark down to −9.7 eV, so that isn't given as a value.", "The remaining notes are on the crystal's structure and ground state.", "Its volume ends 6% smaller than in the measured structure from which it began. The calculation leaves out thermal and zero-point expansion."]}, "run_times": {"this_property": ["Our DFT code, r²SCAN+rVV10 single point with density of states (58 atoms, 4×4×4 k-mesh, 392-point k-mesh for the density of states): 59 s on 16 vCPUs (AMD EPYC)."]}}